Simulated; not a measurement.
{"formula": "Pb2CuUS5", "space_group": "Cmc2_1", "property": "orbital make-up of the electronic states", "method": {"name": "r²SCAN, with Löwdin's projections of the states", "program": "our DFT code", "known_error": "In our tests on 61 crystals, our DFT code and VASP agreed within 0.05 eV on a centre and 1 point on a share nine times in ten, but another choice of orbitals often changes a share by 10 to 60% of itself, and typically moves a centre by 0.1 eV, or by 0.3 for an early metal's d and 0.7 for a metal's p."}, "notes": ["Our DFT code projects the states on free atoms' orbitals, made orthogonal by Löwdin's method, and our own script averages over energy, so counts and shares are approximate.", "A shell's centre is the mean energy of the middle 80% of its filled states, over all its element's atoms, and its marks are the means around their 10% and 90% points. Its count includes its share of the bonds, so a formally empty shell has one too.", "Energies are from the valence-band top, and states are counted down to −12 eV, or −17 for Pb 6s, Pb 6p, U 6d and S 3p. A shell may have gaps between its marks, so its centre is a mean and needn't be a level. Weight in a distant band can pull a mark far out, and the centre too.", "In reality the 5f states of U are much changed by spin–orbit coupling and by correlation, which are left out, so their figures are only a rough guide.", "The shares of the highest filled and the lowest empty state are means over any states that are degenerate with them. Those within 0.3 eV can differ, since a flatter band nearby can outweigh that state.", "The rest of the states lies in shells that aren't named, such as most elements' outer s, or in no orbital, as between the atoms. Most metals' empty p shells aren't projected on, so their neighbours' counts and shares take in part of that weight.", "The d shell of U is wide enough to take in part of the neighbours' states, so its weight in the filled states can be too high.", "These states are calculated without spin–orbit coupling, which would split Pb 6p.", "The remaining notes are on the crystal's structure and ground state.", "A partly filled 5f shell has several states in r²SCAN, and a calculation can end in one that is up to 0.1 eV per atom above the lowest, with another gap and another ranking of the magnetic orders.", "The ground state's moments on uranium are the spins alone, without the orbital moments that spin–orbit coupling brings. The real moments on uranium, and their order, may be quite different, or they may vanish.", "r²SCAN puts the filled 5f levels of uranium too high and the empty ones too low, so the real gap may be much wider than r²SCAN's.", "With spin–orbit coupling a gap in r²SCAN is usually too narrow, so it needn't be nearer the real one than the gap without.", "r²SCAN can choose the wrong magnetic order, or give one to a crystal that really has none."], "caution": "The crystal's structure or ground state is in some doubt; see the notes after the results.", "structure": {"cell": {"a": 3.981, "b": 17.072, "c": 12.667}, "sites": [["Pb", "4a", 0, 0.0794, 0], ["Pb", "4a", 0, 0.1221, 0.3338], ["Cu", "4a", 0, 0.4325, 0.2356], ["U", "4a", 0, 0.2018, 0.6417], ["S", "4a", 0, 0.0502, 0.6413], ["S", "4a", 0, 0.2872, 0.0042], ["S", "4a", 0, 0.3022, 0.2803], ["S", "4a", 0, 0.3551, 0.6643], ["S", "4a", 0, 0.4961, 0.8879]], "relaxed_in": "r²SCAN", "starting_structure": "a calculated one from the Alexandria database"}, "values": {"filled_shells": {"Pb 6s": {"electrons_per_atom": 1.9, "centre_eV": -7.42, "lower_mark_eV": -9.7, "upper_mark_eV": -2.1}, "Pb 6p": {"electrons_per_atom": 1.4, "centre_eV": null, "lower_mark_eV": null, "upper_mark_eV": -1.4}, "Cu 3d": {"electrons_per_atom": 9.6, "centre_eV": -1.96, "lower_mark_eV": -3.6, "upper_mark_eV": -0.7}, "U 6d": {"electrons_per_atom": 2.6, "centre_eV": null, "lower_mark_eV": null, "upper_mark_eV": -1.8}, "U 5f": {"electrons_per_atom": 2.8, "centre_eV": -1.34, "lower_mark_eV": -3.0, "upper_mark_eV": -0.5}, "S 3p": {"electrons_per_atom": 4.5, "centre_eV": -2.87, "lower_mark_eV": -4.8, "upper_mark_eV": -1.1}}, "shares_within_0.3_eV_of_the_valence_band_top_percent": {"S 3p": 45, "Cu 3d": 37, "U 5f": 11, "U 6d": 2, "Pb 6p": 1, "Pb 6s": 1, "the rest": 3}, "shares_within_0.3_eV_of_the_conduction_band_bottom_percent": {"U 5f": 81, "S 3p": 9, "U 6d": 3, "Pb 6p": 2, "Cu 3d": 1, "the rest": 3}, "shares_of_the_highest_filled_state_percent": {"S 3p": 51, "Cu 3d": 36, "U 5f": 8, "U 6d": 2, "the rest": 2}, "shares_of_the_lowest_empty_state_percent": {"U 5f": 75, "U 6d": 10, "S 3p": 8, "Cu 3d": 2, "Pb 6p": 2, "the rest": 3}}, "ground_state": {"method": "r²SCAN", "program": "our DFT code", "energy_above_hull_meV_per_atom": 0, "magnetic_order": "antiferromagnetic"}, "notes_on_the_results": {"notes": ["Part of Pb 6p lies far down, among the s bands, which pull its lower mark down to −12.7 eV, and can pull its centre too, which comes out at −4.42 eV, so neither is given as a value.", "Part of U 6d lies far down, among the s bands, which pull its lower mark down to −12.9 eV, and can pull its centre too, which comes out at −5.15 eV, so neither is given as a value.", "The remaining notes are on the crystal's structure and ground state.", "The ground state's band edges weren't searched for again with spin–orbit coupling, so its gap with that may be too wide."]}, "run_times": {"this_property": ["Our DFT code, r²SCAN single point with density of states (36 atoms, 48 k-points, 245-point k-mesh for the density of states, spin-polarised): 26 min on 16 vCPUs (Intel Xeon)."]}}